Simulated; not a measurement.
{"series": "The ions of GeMe₄₋ₙ(OH)ₙ, in the gas", "what_changes": "the number of Me ligands that OH replaces, n", "about": "These values are gathered from the members' own records, and the series may have further members that aren't given here. A pair of members is compared in the methods that have both. The methods disagree on it if two put it in opposite orders, each by more than any stated margin, and it's otherwise too close to tell if one is within that margin. Signs are counted likewise. A percentage is null where the mean size is within the margin. Agreement between methods doesn't show that they're right.", "quantities": [{"quantity": "the vertical ionisation energy, in eV", "methods_and_checks": ["Single points in PySCF, in a triple-zeta basis with diffuse functions (quadruple zeta for CCSD(T)), on ωB97X-D3(BJ) structures, with a shared spin–orbit shift and, unless the value is vertical, zero-point energy. A member may never have been made. The check that follows covers only the members that are marked as within it. On 58 measured vertical ionisation energies of main-group molecules (all closed-shell, and mostly halides, hydrides and organics), ωB97M-V is off by a mean of 0.14 eV (1.3%), which passes the limit of 3% that was set beforehand, as do its trends."], "members": [{"member": "GeMe4", "ωB97M-V": 10.07, "PBE0-D3(BJ)": 9.83, "r²SCAN-D4": 9.64, "B2GP-PLYP-D3(BJ)": 10.06, "CCSD(T)": 10.24}, {"member": "GeMe3(OH)", "ωB97M-V": 9.93, "PBE0-D3(BJ)": 9.64, "r²SCAN-D4": 9.43, "B2GP-PLYP-D3(BJ)": 10.06, "CCSD(T)": 10.08}, {"member": "GeMe2(OH)2", "ωB97M-V": 10.47, "PBE0-D3(BJ)": 10.13, "r²SCAN-D4": 9.82, "B2GP-PLYP-D3(BJ)": 10.52, "CCSD(T)": 10.64}, {"member": "GeMe(OH)3", "ωB97M-V": 11.0, "PBE0-D3(BJ)": 10.6, "r²SCAN-D4": 10.22, "B2GP-PLYP-D3(BJ)": 10.94, "CCSD(T)": 11.17}, {"member": "Ge(OH)4", "ωB97M-V": 11.93, "PBE0-D3(BJ)": 11.41, "r²SCAN-D4": 10.92, "B2GP-PLYP-D3(BJ)": 11.98, "CCSD(T)": 12.11}], "agreement": {"margin": 0.05, "all methods": {"on_each_member's_sign": {"agree": 5, "disagree": 0}, "on_each_pair's_order": {"agree": 9, "disagree": 0, "too_close_to_tell": 1}}, "PBE0-D3(BJ) against ωB97M-V": {"on_each_member's_sign": {"agree": 5, "disagree": 0}, "on_each_pair's_order": {"agree": 10, "disagree": 0}, "mean_difference": -0.358, "mean_absolute_difference_as_percent_of_the_mean_size": 3.4, "mean_absolute_difference_in_changes_between_members_as_percent_of_their_mean_size": 13.6}, "r²SCAN-D4 against ωB97M-V": {"on_each_member's_sign": {"agree": 5, "disagree": 0}, "on_each_pair's_order": {"agree": 10, "disagree": 0}, "mean_difference": -0.674, "mean_absolute_difference_as_percent_of_the_mean_size": 6.3, "mean_absolute_difference_in_changes_between_members_as_percent_of_their_mean_size": 29.2}, "B2GP-PLYP-D3(BJ) against ωB97M-V": {"on_each_member's_sign": {"agree": 5, "disagree": 0}, "on_each_pair's_order": {"agree": 9, "disagree": 0, "too_close_to_tell": 1}, "mean_difference": 0.032, "mean_absolute_difference_as_percent_of_the_mean_size": 0.6, "mean_absolute_difference_in_changes_between_members_as_percent_of_their_mean_size": 8.9}, "CCSD(T) against ωB97M-V": {"on_each_member's_sign": {"agree": 5, "disagree": 0}, "on_each_pair's_order": {"agree": 10, "disagree": 0}, "mean_difference": 0.168, "mean_absolute_difference_as_percent_of_the_mean_size": 1.6, "mean_absolute_difference_in_changes_between_members_as_percent_of_their_mean_size": 1.2}}}, {"quantity": "the adiabatic ionisation energy, in eV", "methods_and_checks": ["Single points in PySCF, in a triple-zeta basis with diffuse functions (quadruple zeta for CCSD(T)), on ωB97X-D3(BJ) structures, with a shared spin–orbit shift and, unless the value is vertical, zero-point energy. A member may never have been made. Each ion has the lowest form that any start reached. Other isomers weren't searched for, and may lie lower. The check that follows covers only the members that are marked as within it. On 34 measured adiabatic ionisation energies of main-group molecules (mostly small hydrides, halides and alkyls, and none of Ga, In, Sn or Zn), ωB97M-V is off by a mean of 0.16 eV (1.6%), which passes the limit of 3% that was set beforehand, as do its trends."], "members": [{"member": "GeMe4", "ωB97M-V": 8.99, "PBE0-D3(BJ)": 8.87, "r²SCAN-D4": 8.77, "B2GP-PLYP-D3(BJ)": 8.97, "CCSD(T)": 9.11}, {"member": "GeMe3(OH)", "ωB97M-V": 9.15, "PBE0-D3(BJ)": 9.01, "r²SCAN-D4": 8.87, "B2GP-PLYP-D3(BJ)": 9.13, "CCSD(T)": 9.26}, {"member": "GeMe2(OH)2", "ωB97M-V": 9.56, "PBE0-D3(BJ)": 9.39, "r²SCAN-D4": 9.23, "B2GP-PLYP-D3(BJ)": 9.53, "CCSD(T)": 9.65}, {"member": "GeMe(OH)3", "ωB97M-V": 10.18, "PBE0-D3(BJ)": 10.02, "r²SCAN-D4": 9.84, "B2GP-PLYP-D3(BJ)": 10.15, "CCSD(T)": 10.26}, {"member": "Ge(OH)4", "ωB97M-V": 10.94, "PBE0-D3(BJ)": 10.71, "r²SCAN-D4": 10.54, "B2GP-PLYP-D3(BJ)": 11.01, "CCSD(T)": 11.14}], "agreement": {"margin": 0.05, "all methods": {"on_each_member's_sign": {"agree": 5, "disagree": 0}, "on_each_pair's_order": {"agree": 10, "disagree": 0}}, "PBE0-D3(BJ) against ωB97M-V": {"on_each_member's_sign": {"agree": 5, "disagree": 0}, "on_each_pair's_order": {"agree": 10, "disagree": 0}, "mean_difference": -0.164, "mean_absolute_difference_as_percent_of_the_mean_size": 1.7, "mean_absolute_difference_in_changes_between_members_as_percent_of_their_mean_size": 5.1}, "r²SCAN-D4 against ωB97M-V": {"on_each_member's_sign": {"agree": 5, "disagree": 0}, "on_each_pair's_order": {"agree": 10, "disagree": 0}, "mean_difference": -0.314, "mean_absolute_difference_as_percent_of_the_mean_size": 3.2, "mean_absolute_difference_in_changes_between_members_as_percent_of_their_mean_size": 8.5}, "B2GP-PLYP-D3(BJ) against ωB97M-V": {"on_each_member's_sign": {"agree": 5, "disagree": 0}, "on_each_pair's_order": {"agree": 10, "disagree": 0}, "mean_difference": -0.006, "mean_absolute_difference_as_percent_of_the_mean_size": 0.3, "mean_absolute_difference_in_changes_between_members_as_percent_of_their_mean_size": 4.3}, "CCSD(T) against ωB97M-V": {"on_each_member's_sign": {"agree": 5, "disagree": 0}, "on_each_pair's_order": {"agree": 10, "disagree": 0}, "mean_difference": 0.12, "mean_absolute_difference_as_percent_of_the_mean_size": 1.2, "mean_absolute_difference_in_changes_between_members_as_percent_of_their_mean_size": 5.5}}}, {"quantity": "the peak of the total cross section for ionisation by electrons, in Å²", "methods_and_checks": ["The binary-encounter-Bethe (BEB) model, on PySCF's Hartree–Fock orbitals with its threshold moved to DFT's ionisation energy, or on G₀W₀'s levels from ωB97X-D3(BJ). Both have core potentials beyond Ne. On 13 measured peak cross sections of main-group molecules (etchants, CO2 and halides of Si, Ga, Ge and Sn), BEB on Hartree–Fock's levels is off by a mean of 1.54 Å² (20.6%), and it misses the limits that were set beforehand (20% in values, 50% in their differences, and 85% of those with the right sign). On those 13, BEB on G₀W₀'s levels is off by 22.7%, and misses the limits too. On 7 more (alcohols, oxides of nitrogen and C2H2), which are too few to judge, the two are off by 12.5% and 20.6%, or 16.1% and 19.5% with a rough value for SiMe4."], "members": [{"member": "GeMe4", "BEB on Hartree–Fock's levels": 15.8, "BEB on G₀W₀'s levels": 16.8}, {"member": "GeMe3(OH)", "BEB on Hartree–Fock's levels": 13.6, "BEB on G₀W₀'s levels": 15.1}, {"member": "GeMe2(OH)2", "BEB on Hartree–Fock's levels": 12.0, "BEB on G₀W₀'s levels": 13.5}, {"member": "GeMe(OH)3", "BEB on Hartree–Fock's levels": 10.6, "BEB on G₀W₀'s levels": 12.0}, {"member": "Ge(OH)4", "BEB on Hartree–Fock's levels": 9.46, "BEB on G₀W₀'s levels": 10.6}], "agreement": {"BEB on G₀W₀'s levels against BEB on Hartree–Fock's levels": {"on_each_member's_sign": {"agree": 5, "disagree": 0}, "on_each_pair's_order": {"agree": 10, "disagree": 0}, "mean_difference": 1.31, "mean_absolute_difference_as_percent_of_the_mean_size": 10.6, "mean_absolute_difference_in_changes_between_members_as_percent_of_their_mean_size": 8.7}}}, {"quantity": "the mean static electronic polarisability, in Å³", "methods_and_checks": ["ωB97M-V without its VV10 term, in PySCF, with all electrons in x2c-TZVPPall and diffuse functions. The polarisability is the electronic part alone, from the dipole in small static fields. The check that follows covers only the members that are marked as within it. On 16 measured polarisabilities (of hydrides, halides, three metallocenes and OsO4), ωB97M-V is off by a mean of 0.31 Å³ (3.6%), which passes the limit of 6% that was set beforehand, as do its trends."], "members": [{"member": "GeMe4", "ωB97M-V": 12.4}, {"member": "GeMe3(OH)", "ωB97M-V": 10.9}, {"member": "GeMe2(OH)2", "ωB97M-V": 9.51}, {"member": "GeMe(OH)3", "ωB97M-V": 8.07}, {"member": "Ge(OH)4", "ωB97M-V": 6.71}]}]}